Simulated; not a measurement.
{"formula": "WSe2", "space_group": "P6_3/mmc", "property": "point defect", "of": {"defect": "Zn on W's site"}, "method": {"name": "HSE06 supercell at one k-point, with the atoms relaxed from where r²SCAN+rVV10 left them after a search in PBEsol, and corrected for its size, with r²SCAN+rVV10's changes of energy in a larger supercell of 114 atoms", "program": "VASP 6.6.1, with our DFT code for the band gap and the permittivities, and pydefect 0.10.1 for the correction", "known_error": "This sort of defect wasn't checked systematically, but donors' levels deeper than 0.1 eV were 0.3 eV from measured ones on average, and anion vacancies' 0.5 eV; those tests had no larger supercell and no relaxation in the hybrid. This method failed a later check on impurities of many sorts, though it would have passed without the cases in Ge. It missed 11 of 52 measured levels, and we allowed at most a fifth. With each missed one put at a band edge, it was off by 17% of the gap on average, and a guess of mid-gap by 24%. That leaves out 54 more, which it hadn't settled or hadn't been run for. Of the 33 in hosts other than Ge it missed 2, and was off by 9%, against that guess's 24%."}, "notes": ["Charges from +2 to −2 were calculated, in a supercell of 54 atoms whose images lie 9.9 Å apart. There, at one mean-value k-point, away from Γ, VASP relaxed 20 defect structures with PBEsol, and then, with r²SCAN+rVV10, the best at each charge that the defect held. A relaxation stops, often at its first step in the second functional, once it is predicted to gain under 4 meV more in the first or 8 meV in the second, and that gain is counted. One that runs out of steps may have up to 50 meV left. The size correction (after Kumagai and Oba) uses a static permittivity of 6.4 to 14.6 by axis.", "The remaining notes are on the crystal's structure and ground state.", "The gap in r²SCAN+rVV10 is typically 20 to 30% too narrow, by our tests."], "caution": "Some of these results are doubtful; see the notes after them.", "structure": {"cell": {"a": 3.3, "c": 13.149}, "sites": [["W", "2c", "1/3", "2/3", 0.25], ["Se", "4f", "1/3", "2/3", 0.6233]], "relaxed_in": "r²SCAN+rVV10", "starting_structure": "a measured one from the Crystallography Open Database"}, "values": {"host_band_gap_eV": 1.52, "stable_charges": [0, -1, -2], "further_charges_may_be_stable": true, "transition_levels": [{"charges": "0/-1", "above_valence_band_eV": 0.38, "below_conduction_band_eV": 1.15}, {"charges": "-1/-2", "above_valence_band_eV": 1.2, "below_conduction_band_eV": 0.32}], "capture_of_a_carrier": {"charge_before": 0, "captures": "electron", "zero_phonon_line_eV": 1.15, "relaxation_energy_eV": 0.06, "mean_phonon_energy_meV": null, "huang_rhys_factor": null, "classical_barrier_to_nonradiative_capture_eV": null, "emission_peak_if_radiative_eV": 1.09, "emission_width_at_300_K_eV": 0.13}}, "ground_state": {"method": "r²SCAN+rVV10", "program": "our DFT code", "energy_above_hull_meV_per_atom": 0, "magnetic_order": "none"}, "notes_on_the_results": {"notes": ["VASP then relaxed the perfect cell and five of the defect's structures in HSE06, on the same lattice but without dispersion forces. The perfect cell's atoms moved by up to 0.02 Å, which gained 0.13 eV, and the defect's structures were given the same moves beforehand. The valence-band top is the perfect cell's highest level, moved by r²SCAN's step from its k-point to the true top. The gap of 1.52 eV is HSE06's by our DFT code on r²SCAN's structure, plus the 0.02 eV by which relaxing widened it at the cell's k-point. These values leave out spin–orbit coupling, which narrows the ground state's gap by 0.08 eV.", "With r²SCAN+rVV10, VASP also relaxed the states that are stable or nearly so in a larger supercell, of 114 atoms whose images lie 14.4 Å apart, and corrected them likewise. That changed their energies by +0.11 eV at +1, +0.18 eV at 0, 0.00 eV at −1 and +0.02 eV at −2. HSE06 wasn't run in that cell, and its energies at those charges are given the same changes. A still larger cell might move a level by up to as much again, either way.", "As the Fermi level rises through the gap, the defect's charge goes from 0 to −1, then −2. (0/−1) lies 0.38 eV above the valence-band top and 1.15 eV below the conduction-band bottom. (−1/−2) lies 1.20 eV above the valence-band top and 0.32 eV below the conduction-band bottom. No positive state was found to be stable in the gap (though the crossing (+1/0) lies only 0.02 eV inside the valence band).", "Counting from the valence-band top, the study from r²SCAN+rVV10's energies, in HSE06's gap of 1.50 eV on r²SCAN's structure, has (+1/0) at 0.05 eV; (0/−1) at 0.37 eV; (−1/−2) at 1.10 eV.", "At a charge of −2, with two unpaired electrons and 73% of the atoms' spin on four W, it has 6 Se at 2.55 to 2.59 Å, where W had 6 Se at 2.52 Å. At a charge of −1, with one unpaired electron and 90% of the atoms' spin on six W, it has 6 Se at 2.56 to 2.63 Å, where W had 6 Se at 2.52 Å. At a charge of 0, it has 6 Se at 2.58 to 2.62 Å, where W had 6 Se at 2.52 Å.", "The defect's own relaxation in HSE06 gained 0.02 eV at +2, 0.02 eV at +1, 0.02 eV at 0, 0.01 eV at −1 and 0.01 eV at −2.", "At a charge of 0 the defect can capture an electron from the conduction-band bottom, which frees 1.15 eV. The atoms then move, by 1.8 amu^½ Å in mass-weighted distance, and give 0.06 eV to phonons, so the emission peaks at 1.09 eV. They relax too little within the cell for the phonons' energy to be told from noise, but by a classical estimate the band is 0.13 eV wide at half its height at 300 K. As it came, that energy is 17 meV, for a Huang–Rhys factor of 3.3, which is only for information. The two states' parabolas cross 5.4 eV up, which is the classical barrier to capture without light. Any error in HSE06's gap passes into these energies. With so little relaxation the barrier can't be told from noise either. In our one test, HSE06 put the emission of C in GaN 0.6 eV too low.", "No charge more negative than −2 was calculated, though it may reach one, so a level may be missing. This Zn has four valence electrons fewer than the W that it replaces, so the defect could take electrons as far as a charge of −4, and may well have further acceptor levels. Each charge's spin was chosen at a k-point that splits degenerate levels, and in PBEsol unless another came close there, so a higher one may be the true one. This Zn has no valence electron left to give once the defect's charge is −2, so at 0 the further holes are on the host's atoms. Only the nearest neighbours are listed, so longer bonds may be left out.", "In r²SCAN another spin lay about as low at a charge of 0, −1 and −2. The hybrid wasn't run with that spin, so such a charge may be more stable than it seems here.", "The functionals r²SCAN+rVV10, HSE06 and DD-RSH-CAM agree that this defect can turn negative (an acceptor level), but not on whether it can also turn positive (a donor level): in r²SCAN+rVV10 and DD-RSH-CAM it is stable at a charge of +1, 0, −1 and −2; in HSE06 at 0, −1 and −2. A level counts here however deep it is, and needn't dope the crystal. Further charges may be stable in each. Of the levels that can be compared, (−1/−2) differs most: r²SCAN+rVV10, HSE06 and DD-RSH-CAM put it 73%, 79% and 79% of the way up their gaps, and differ by 6% of the gap. These results aren't independent: each hybrid starts from r²SCAN+rVV10's structures and spins and tries no other charge, and r²SCAN+rVV10 takes HSE06's band edges.", "Across a series of dopants on W's site in this crystal, r²SCAN+rVV10, HSE06 and DD-RSH-CAM mostly agree on the trend of the levels that all three give as values. Among 15 dopants, 109 pairs of those levels have the same charges and lie at least 5% of the gap apart in some functional, and all three put 108 of these pairs in the same order. That leaves out any level that one of them doesn't settle, on which they may agree less. On whether a dopant can turn positive, negative, both or neither anywhere in the gap, they agree for 13 of the 15 whose stable charges all three give."]}, "run_times": {"this_property": ["Our DFT code, r²SCAN single point, 2 runs (6 atoms): 4 s (363 k-points) and 6 s (98 k-points) on 4 vCPUs.", "Our DFT code, r²SCAN single point with band energies, 3 runs (6 atoms): from 4 s (98 k-points, bands at 27 k-points) to 15 s (243 k-points, bands at 4 k-points) on 4 vCPUs, summing to 28 s.", "Our DFT code, HSE06 single point with band energies (6 atoms, 128 k-points, bands at 3 k-points): 21 s on 16 vCPUs (AMD EPYC).", "Our DFT code, r²SCAN DFPT Γ-point phonons, permittivity and Born charges with their ground state (6 atoms, 128 k-points, further k-points of its own for the field's response): 44 s on 4 vCPUs (AMD EPYC 9R45).", "pydefect, finite-size charge corrections, 29 runs: 2 to 3 s each on 4 vCPUs (AMD EPYC), summing to 65 s.", "Its runs, timed or not, include those on the perfect crystal, and the semilocal search for the defect's structures."]}}